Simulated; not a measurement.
{"formula": "Cs2ThBr6", "space_group": "P-3m1", "property": "effective masses", "method": {"name": "r²SCAN+rVV10 without spin–orbit coupling or phonons, as the bare bands' conductivity masses, averaged over each edge's carriers at 300 K", "program": "The DFT code and BoltzTraP2 26.3.1"}, "notes": ["A carrier's mass is the harmonic mean over directions.", "The distance to the next band is the least at one k-point, among the states within 0.1 eV of the edge.", "A density-of-states mass gives the effective density of states at 300 K, and can lie under the conductivity mass where a band isn't parabolic.", "Values are capped at 50 mₑ. A heavier mass is only rough, and the interpolation's noise can make it far too light.", "In reality an actinide's 5f bands are much changed by spin–orbit coupling and by correlation, which are left out, so the figures for any edge that is made of them are only a rough guide.", "The remaining notes are on the crystal's structure and ground state.", "The gap of a halide in r²SCAN+rVV10 is typically 25 to 35% too narrow, by our tests."], "caution": "Some of these results are doubtful; see the notes after them.", "values": {"electron_mass_mₑ": "over 50", "electron_masses_by_direction_mₑ": {"in the ab plane": "over 50", "along c": 36}, "electron_density_of_states_mass_mₑ": 18, "effective_density_of_conduction_states_at_300_K_per_cm3": 1.9e+21, "conduction_bottom_at": "A", "distance_to_the_next_conduction_band_eV": 0.09, "hole_mass_mₑ": 2.4, "hole_masses_by_direction_mₑ": {"in the ab plane": 2.8, "along c": 1.9}, "hole_density_of_states_mass_mₑ": 4.8, "effective_density_of_valence_states_at_300_K_per_cm3": 2.6e+20, "valence_top_at": "Γ", "distance_to_the_next_valence_band_eV": 0.01}, "structure": {"cell": {"a": 7.869, "c": 6.312}, "sites": [["Cs", "2d", "1/3", "2/3", 0.2543], ["Th", "1a", 0, 0, 0], ["Br", "6i", 0.1728, 0.8272, 0.7506]], "relaxed_in": "r²SCAN+rVV10", "starting_structure": "a calculated one from the Alexandria database"}, "ground_state": {"method": "r²SCAN+rVV10", "program": "dft", "energy_above_hull_meV_per_atom": 0, "magnetic_order": "none"}, "notes_on_the_results": {"notes": ["Electrons, whose edge lies at A: 110 mₑ in the ab plane and 36.1 along c, with a harmonic mean of 64. Their density-of-states mass, with all bands and valleys, is 18.2 mₑ. At the edge's own wavevector, the next band lies 0.21 eV higher. Among the states within 0.1 eV of the edge, that vertical distance falls to about 0.09 eV.", "HSE06 puts the conduction bottom at Γ, so the electrons' masses may differ from these.", "The remaining notes are on the crystal's structure and ground state.", "Learned potentials relaxed some other structures of this formula and put them higher, and DFT didn't calculate them, so one may still be lower."], "on_the_method": {"known_error": "We have no test on bands as narrow as its electrons', whose masses depend strongly on the functional, and whose real carriers often hop as small polarons."}}, "run_times": {"this_property": ["r²SCAN+rVV10 single point with band energies (9 atoms, 36 k-points, bands at 27 k-points): 24 s on 4 vCPUs (Intel Xeon).", "r²SCAN+rVV10 single point with band energies, 4 runs (9 atoms, 36 k-points): from 8 s (bands at 120 k-points) to 25 s (bands at 320 k-points) on 16 vCPUs (Intel Xeon), summing to 64 s.", "BoltzTraP2, band interpolation and Boltzmann transport (9 atoms, 17 bands, 272 irreducible k-points): 10 s on 4 vCPUs (AMD EPYC).", "Together these used 19 vCPU-minutes."]}}